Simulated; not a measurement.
{"defect": "interstitial H", "place": "9.5 Å into the Si₀.₇₅Ge₀.₂₅ from interface 1, strained Si₀.₇₅Ge₀.₂₅(110) under nitrided SiO₂", "stack": "nitrided SiO₂ on strained Si₀.₇₅Ge₀.₂₅(110)", "series": ["interstitial H beside site 66 in a stack of nitrided SiO₂ on Si(110), and in stacks of the same bonding, by the channel's share of Ge"], "model": "The clean cell has 235 atoms and is 10.9 × 11.5 Å in the plane. It repeats 19 Å of Si₀.₇₅Ge₀.₂₅ and 13 Å of amorphous SiO₂, with no vacuum. In the plane the Si₀.₇₅Ge₀.₂₅ has r²SCAN's lattice constant of Si (a = 5.444 Å). The alloy has its share of Ge in each plane, at random, but its atoms that bond to the film's anions are all Si, and so are those that bear H. Its band edges are those of a 16-atom cell, which in r²SCAN lay within 0.06 eV (about 10% of the gap) of the mean of six random 64-atom ones. The film is one small, fully bonded network of about 2.3 g/cm³, which stands in for the glass. It has five N atoms near interface 1 and three near interface 2, but its band edges and permittivity are taken as the pure oxide's. The channel's atoms with one, two and three bonds to O or N number 11, 0 and 0 at interface 1, and 10, 0 and 1 at interface 2. The cell has the bonds of a model of nitrided SiO₂ on Si(110). That is one of 48 networks that were annealed by switching bonds under a model of springs, with four H atoms on chosen sorts of site. The learned potential PET-MAD relaxed the lowest, and r²SCAN chose among eight for a low energy, a clean gap, a small field in the channel and a usual density. The cell was aged until 47 anneals and pushes with PET-MAD proposed nothing that r²SCAN put 0.01 eV lower. r²SCAN then relaxed its atoms and its period. A real interface has many local structures, and this is only one.", "method": "Plane-wave PAW DFT in our DFT code, with waves that fade out about a cutoff of 510 eV and end at 561, the one k-point (¼, ¼, ¼) and 0.01 eV of Gaussian smearing. The meta-GGA r²SCAN and the screened hybrid HSE06 each relaxed all the atoms, at a fixed lattice. The learned potential PET-MAD, which knows no charge, relaxed 64 starts near this site and proposed 31 forms. Rough neutral single points, and then the relaxed states' orbitals, suggested which charges could be stable with the Fermi level between about -0.2 and 1.2 eV on HSE06's scale below. No charge past ±4 was tried, nor past ±2 in a cell that differs from the clean one only by an O atom or an added H. r²SCAN relaxed the likeliest forms, and some that were built by rule, with the charge +1, 0 or −1. In each charge that it held, it also relaxed any new form among the lowest two that another learned potential found from those forms and 32 or more distortions. That search had two rounds, whose starts and forms are counted together, repeats included. The second had more and other distortions, and handed up to twice as many forms to r²SCAN. HSE06 relaxed the lowest of them and further starts, with the charge +1, 0 or −1. Each charge's lowest state was then solved again, in every functional, with a free spin and a search for lower electronic states. A charge counts only if it stays at the defect. Its periodic images are removed by this study's own solution of Komsa and Pasquarello's model, with a Gaussian charge and a fitted dipole between layers of calculated permittivity, lined up at the far atoms. As a check, HSE06 relaxed each state again in a cell of twice the area, without that search. A layer's band edges are calculated apart, in the same functional on a k-mesh, and lined up by the potential at its inner atoms. They are the bulk material's, and lack a thin layer's confinement, though a monolayer's are those of the lone sheet. A crystal's have r²SCAN's shift from spin–orbit coupling, which nothing else has, and a glass's lie in the tails of its bands. No energy has vibrations or temperature.", "known_errors": "Against 10 measured levels of dangling bonds at Si and SiC under SiO₂, HSE06 was 0.58 eV off on average (28% of the gap). That failed our check, as it did no better between like cases than predicting no change. On Si its +1/0 levels were on average 0.31 eV too low (28%), and its 0/−1 levels 0.13 eV too high (12%). On SiC those of a C adatom over a second-layer C, which may not be the measured centre, were 2.01 eV too high (62%). Against 46 measured levels of main-group defects in bulk crystals, placed in the middle of such stacks' channels, HSE06 gave a value for 43, and was 0.13 eV off on average (7% of the gap). That missed our marks, but beat predicting no change between like cases. Against 24 measured levels of transition metals placed likewise, HSE06 was 0.18 eV off on average (13% of the gap). That passed our check. Against 9 measured levels in insulators, which are less surely assigned, HSE06 gave a value for 7, and was 0.54 eV off on average (8% of the insulator's calculated gap), mostly too low. That missed our marks, but beat predicting no change between like cases. Against 36 measured valence offsets at insulators, HSE06 was 0.73 eV off on average (36% of their size), mostly too low. That missed our marks, but beat predicting no change between like cases. HSE06's isotropic hyperfine couplings were a median of 22% from 9 measured ones. That missed our marks, but beat predicting no change between like cases. A 4×4 k-mesh moved r²SCAN's formation energies of seven defects by up to 0.03 eV (about 1%) in a stack on Si that is 12 Å wide, and a Si vacancy's by 0.18 eV (about 5%) in one of 11 Å. The search for forms had one round unless the method says two, and it can miss a lower one, above all in a glass. After one round, a harder search put some charge over 0.1 eV lower in r²SCAN in 18 of 70 random defects, by 0.55 eV on average (19% of those formation energies) and up to 1.3. After two, a third round did so in 8 of 50 others, by 0.47 eV on average (23% of those formation energies) and up to 1.0. A state with fewer than two unpaired electrons had our DFT code's light search for lower electronic states, and its standard one lowered none of 180 such states. In 139 defects, VASP's r²SCAN levels on the same structures differed by 0.02 eV on average (0.8% of the first layer's HSE06 gap).", "conventions": "Edges, levels and orbitals count from each functional's own valence edge of Si₀.₇₅Ge₀.₂₅, where that layer comes nearest to the defect. A formation energy has the Fermi level there, and exchanges atoms with H₂ molecules. Atoms keep their numbers in the clean stack. The near atoms' places count from the defect's centre, with z across the layers. Each is at its periodic image nearest that, so a bond may cross the cell's edge. An IAO charge is an atom's charge in our DFT code's intrinsic atomic orbitals. A distortion includes any shift of whole layers against each other, which so small a cell can exaggerate.", "band_edges_eV": {"HSE06": {"Si₀.₇₅Ge₀.₂₅": {"valence": 0.0, "conduction": 0.9}, "amorphous SiO₂": {"valence": -3.76, "conduction": 3.71}}, "HISS": {"Si₀.₇₅Ge₀.₂₅": {"valence": 0.0, "conduction": 1.16}, "amorphous SiO₂": {"valence": -4.24, "conduction": 4.3}}, "TASK": {"Si₀.₇₅Ge₀.₂₅": {"valence": 0.0, "conduction": 0.82}, "amorphous SiO₂": {"valence": -3.54, "conduction": 4.95}}, "r²SCAN": {"Si₀.₇₅Ge₀.₂₅": {"valence": 0.0, "conduction": 0.55}, "amorphous SiO₂": {"valence": -3.16, "conduction": 3.2}}, "G₀W₀ from HSE06, in the bulk crystal, on HSE06's scale, with no like correction to the defect's levels": {"known_error": "G₀W₀'s edges aren't shown to be better than the hybrids'. It has no vertex terms or vibrations, its gap of Si is 1.41 eV, or 26% over the 1.12 measured at room temperature, and a start from r²SCAN made seven crystals' gaps 6 to 15% narrower.", "Si₀.₇₅Ge₀.₂₅": {"valence": -0.55, "conduction": 0.61}}}, "lowest held charges as the Fermi level rises through the gap of Si₀.₇₅Ge₀.₂₅": {"HSE06": ["+1", "−1"], "HISS": ["+1", "−1"], "TASK": ["+1", "−1"], "r²SCAN": ["+1", "−1"]}, "charge_transition_levels": [{"charges": "+1/0", "eV": {"HSE06": 0.72, "HISS": 0.96, "TASK": 0.51, "r²SCAN": 0.43}, "against Si₀.₇₅Ge₀.₂₅": {"in the gap": ["HSE06", "HISS", "TASK", "r²SCAN"]}, "in_HSE06": {"both_charges_can_be_the_lowest": false, "mass_weighted_distortion_angstrom_root_u": 1.2, "from the edges of Si₀.₇₅Ge₀.₂₅, eV": {"over_valence": 0.72, "under_conduction": 0.18}, "from the edges of amorphous SiO₂, eV": {"over_valence": 4.48, "under_conduction": 2.99}, "at the fixed atoms of charge +1": {"vertical_level_eV": 0.78, "relaxation_energy_eV": 0.06}, "at the fixed atoms of charge 0": {"vertical_level_eV": 0.64, "relaxation_energy_eV": 0.07}, "eV in a cell of twice the area": 0.7}}, {"charges": "+1/−1", "eV": {"HSE06": 0.5, "HISS": 0.76, "TASK": 0.36, "r²SCAN": 0.3}, "against Si₀.₇₅Ge₀.₂₅": {"in the gap": ["HSE06", "HISS", "TASK", "r²SCAN"]}, "in_HSE06": {"both_charges_can_be_the_lowest": true, "mass_weighted_distortion_angstrom_root_u": 5.9, "note": "The two charges differ in their bonds, so the distortion and any relaxation energy include that rebonding, which may have a barrier.", "from the edges of Si₀.₇₅Ge₀.₂₅, eV": {"over_valence": 0.5, "under_conduction": 0.4}, "from the edges of amorphous SiO₂, eV": {"over_valence": 4.26, "under_conduction": 3.21}, "eV in a cell of twice the area": 0.49}}, {"charges": "0/−1", "eV": {"HSE06": 0.28, "HISS": 0.55, "TASK": 0.22, "r²SCAN": 0.17}, "against Si₀.₇₅Ge₀.₂₅": {"in the gap": ["HSE06", "HISS", "TASK", "r²SCAN"]}, "in_HSE06": {"both_charges_can_be_the_lowest": false, "mass_weighted_distortion_angstrom_root_u": 6.1, "note": "The two charges differ in their bonds, so the distortion and any relaxation energy include that rebonding, which may have a barrier.", "from the edges of Si₀.₇₅Ge₀.₂₅, eV": {"over_valence": 0.28, "under_conduction": 0.62}, "from the edges of amorphous SiO₂, eV": {"over_valence": 4.04, "under_conduction": 3.43}, "at the fixed atoms of charge −1": {"vertical_level_eV": 0.02, "relaxation_energy_eV": 0.25}, "eV in a cell of twice the area": 0.28}}], "U = E(q+1) + E(q−1) − 2E(q), in eV, by q": {"0": {"HSE06": -0.44, "HISS": -0.41, "TASK": -0.29, "r²SCAN": -0.27}}, "charge_states": [{"charge": "+1", "formation_energy_eV": {"HSE06": 1.05, "HISS": 0.89, "r²SCAN": 1.22}, "in_HSE06": {"net_spin_moment_mu_B": 0, "atoms": [{"atom": "H236", "bonds_angstrom": {"Si57": 1.598, "Si65": 1.606}, "bond_angles_degrees": [174.8], "iao_charge": -0.14}, {"atom": "Si57", "bonds_angstrom": {"H236": 1.598, "Si56": 2.327, "Si47": 2.345, "Ge55": 2.367}, "bond_angles_degrees": [100.0, 101.0, 102.2, 114.5, 116.3, 118.4], "iao_charge": 0.24, "iao_charge_in_the_clean_stack": 0.02}, {"atom": "Si65", "bonds_angstrom": {"H236": 1.606, "Si70": 2.319, "Si75": 2.325, "Ge69": 2.367}, "bond_angles_degrees": [99.1, 100.1, 106.9, 114.9, 116.2, 116.2], "iao_charge": 0.24, "iao_charge_in_the_clean_stack": 0.02}], "new_bonds_angstrom": {"Si57–H236": 1.6, "Si65–H236": 1.61}, "broken_bonds_angstrom": {"Si57–Si65": 3.2}, "largest_move_of_a_host_atom_angstrom": {"within 5 Å": 0.42, "beyond": 0.07}, "localised_orbitals": [{"eV": 0.77, "spin": "both", "filling": 0.0, "share_on_the_near_atoms": 0.56, "largest_shares": {"Si57": 0.15, "Si65": 0.14, "H236": 0.09, "Si47": 0.03}}], "included_correction_for_periodic_images_eV": 0.04, "near_atoms_angstrom": {"H236": [-0.06, 0.0, -0.03], "Si57": [0.88, -0.02, -1.32], "Si65": [-0.89, 0.0, 1.34], "Si56": [2.11, 1.92, -0.96], "Si70": [-2.13, 1.95, 1.07], "Ge55": [2.1, -2.03, -1.01], "Ge69": [-2.08, -2.03, 1.07], "Si47": [-0.71, -0.03, -3.04], "Si75": [0.66, 0.0, 3.07], "Si46": [-2.05, 1.87, -2.81], "Si67": [3.36, 1.84, 1.04], "Ge52": [0.65, 3.8, -0.91], "Si59": [-3.42, 1.87, -0.9], "Si61": [-0.7, 3.81, 1.06], "Si66": [3.4, -1.93, 0.99], "Ge78": [2.0, -1.97, 2.92], "Ge58": [-3.42, -1.95, -0.96]}}, "change of HSE06's formation energy in a cell of twice the area, eV": 0.01, "higher_forms_without_the_electronic_search": {"HSE06": [{"eV_higher": 0.06, "net_spin_moment_mu_B": 0, "new_bonds_angstrom": {"Ge55–H236": 1.67, "Si66–H236": 1.57}, "broken_bonds_angstrom": {"Ge55–Si66": 3.15}}], "r²SCAN": [{"eV_higher": 0.05, "net_spin_moment_mu_B": 0, "new_bonds_angstrom": {"Si65–H236": 1.59, "Si75–H236": 1.6}, "broken_bonds_angstrom": {"Si65–Si75": 3.15}}, {"eV_higher": 0.11, "net_spin_moment_mu_B": 0, "new_bonds_angstrom": {"Si75–H236": 1.56, "Ge78–H236": 1.67}, "broken_bonds_angstrom": {"Si75–Ge78": 3.17}}, {"eV_higher": 0.14, "net_spin_moment_mu_B": 0, "new_bonds_angstrom": {"Si66–H236": 1.58, "Si68–H236": 1.58}, "broken_bonds_angstrom": {"Si66–Si68": 3.09}}]}}, {"charge": "0", "formation_energy_eV": {"HSE06": 1.77, "HISS": 1.85, "r²SCAN": 1.65}, "in_HSE06": {"net_spin_moment_mu_B": 1, "atoms": [{"atom": "H236", "bonds_angstrom": {"Si65": 1.61, "Si57": 1.681}, "bond_angles_degrees": [179.2], "iao_charge": -0.1}, {"atom": "Si57", "bonds_angstrom": {"H236": 1.681, "Si56": 2.305, "Si47": 2.309, "Ge55": 2.353}, "bond_angles_degrees": [97.0, 98.8, 102.4, 114.8, 117.5, 119.8], "iao_charge": 0.06, "iao_charge_in_the_clean_stack": 0.02}, {"atom": "Si65", "bonds_angstrom": {"H236": 1.61, "Si75": 2.306, "Si70": 2.309, "Ge69": 2.356}, "bond_angles_degrees": [100.7, 101.6, 106.1, 114.6, 115.3, 115.8], "iao_charge": 0.09, "iao_charge_in_the_clean_stack": 0.02}], "new_bonds_angstrom": {"Si57–H236": 1.68, "Si65–H236": 1.61}, "broken_bonds_angstrom": {"Si57–Si65": 3.29}, "largest_move_of_a_host_atom_angstrom": {"within 5 Å": 0.5, "beyond": 0.09}, "hirshfeld_spins": {"Si57": 0.24, "Si65": 0.18}, "hyperfine_couplings_MHz": [{"atom": "Si65", "isotope": "Si-29", "isotropic": -163.7, "principal_values": [-221.3, -135.1, -134.7]}, {"atom": "Si57", "isotope": "Si-29", "isotropic": -137.8, "principal_values": [-213.1, -100.6, -99.7]}, {"atom": "H236", "isotope": "H-1", "isotropic": -60.5, "principal_values": [-76.4, -76.3, -28.6]}, {"atom": "Si27", "isotope": "Si-29", "isotropic": -34.7, "principal_values": [-37.1, -34.7, -32.2]}], "localised_orbitals": [{"eV": 0.64, "spin": "up", "filling": 1.0, "share_on_the_near_atoms": 0.59, "largest_shares": {"Si57": 0.19, "Si65": 0.13, "H236": 0.1}}], "included_correction_for_periodic_images_eV": 0.0, "near_atoms_angstrom": {"H236": [0.0, 0.0, 0.0], "Si65": [-0.88, 0.0, 1.35], "Si57": [0.92, -0.02, -1.41], "Si56": [2.12, 1.9, -0.99], "Si70": [-2.13, 1.93, 1.09], "Ge69": [-2.07, -2.02, 1.09], "Ge55": [2.1, -2.02, -1.03], "Si47": [-0.69, -0.03, -3.06], "Si75": [0.63, 0.0, 3.09], "Si46": [-2.05, 1.86, -2.81], "Si67": [3.34, 1.83, 1.02], "Ge52": [0.66, 3.79, -0.91], "Si59": [-3.41, 1.86, -0.89], "Si61": [-0.71, 3.79, 1.06], "Si66": [3.38, -1.93, 0.98], "Ge78": [1.98, -1.96, 2.91], "Ge58": [-3.41, -1.95, -0.95]}}, "change of HSE06's formation energy in a cell of twice the area, eV": -0.01, "higher_forms_without_the_electronic_search": {"HSE06": [{"eV_higher": 0.09, "net_spin_moment_mu_B": 1, "new_bonds_angstrom": {"Si66–H236": 1.6}}], "r²SCAN": [{"eV_higher": 0.12, "net_spin_moment_mu_B": 1, "new_bonds_angstrom": {"Si65–H236": 1.65, "Si75–H236": 1.61}, "broken_bonds_angstrom": {"Si65–Si75": 3.26}}, {"eV_higher": 0.16, "net_spin_moment_mu_B": 1, "new_bonds_angstrom": {"Si65–H236": 1.61}}, {"eV_higher": 0.24, "net_spin_moment_mu_B": 1, "new_bonds_angstrom": {"Si65–H236": 1.61}}]}}, {"charge": "−1", "formation_energy_eV": {"HSE06": 2.05, "HISS": 2.4, "r²SCAN": 1.82}, "in_HSE06": {"net_spin_moment_mu_B": 0, "atoms": [{"atom": "H236", "bonds_angstrom": {"Si65": 1.635}, "iao_charge": -0.23}], "new_bonds_angstrom": {"Si65–H236": 1.63}, "largest_move_of_a_host_atom_angstrom": {"within 5 Å": 0.42, "beyond": 0.08}, "included_correction_for_periodic_images_eV": 0.03, "near_atoms_angstrom": {"Si65": [-0.41, 0.34, 0.99], "Si57": [0.68, -0.05, -1.06], "H236": [0.57, 1.65, 0.98], "Ge69": [-1.88, -1.77, 1.04], "Si56": [2.05, 1.85, -0.94], "Ge55": [2.04, -1.99, -1.0], "Si47": [-0.7, -0.05, -2.96], "Si70": [-2.11, 1.93, 1.04], "Si75": [0.65, -0.02, 3.04], "Si46": [-2.06, 1.86, -2.8], "Ge52": [0.66, 3.79, -0.9], "Si67": [3.35, 1.83, 1.02], "Ge58": [-3.38, -1.95, -0.9], "Si59": [-3.44, 1.87, -0.89], "Si66": [3.39, -1.93, 0.98], "Si61": [-0.73, 3.82, 1.05], "Ge78": [2.0, -1.98, 2.92]}}, "change of HSE06's formation energy in a cell of twice the area, eV": -0.01, "higher_forms_without_the_electronic_search": {"r²SCAN": [{"eV_higher": 0.04, "net_spin_moment_mu_B": 0, "new_bonds_angstrom": {"Si67–H236": 1.64}}, {"eV_higher": 0.19, "net_spin_moment_mu_B": 0, "new_bonds_angstrom": {"Si65–H236": 1.63}}, {"eV_higher": 0.97, "net_spin_moment_mu_B": 0, "new_bonds_angstrom": {"Si66–H236": 1.5}, "broken_bonds_angstrom": {"Si66–Ge78": 3.66}}]}}], "agreement_of_the_functionals": {"formation_energies_of_one_sign": "3 of 3"}, "run_times": ["r²SCAN relaxation in our DFT code, 35 runs (235 to 236 atoms): 61 to 454 s each on 16 vCPUs (AMD EPYC, Intel Xeon, Intel Xeon 6975P-C, Intel Xeon Platinum 8488C).", "search of the defect's forms with the learned potential PET-MAD, 2 runs (236 atoms): 283 to 585 s each on 16 vCPUs (AMD EPYC).", "r²SCAN single point with a search for lower states in our DFT code, 6 runs (235 to 236 atoms): 123 to 388 s each on 16 vCPUs (AMD EPYC, Intel Xeon).", "r²SCAN rough single points on the proposed forms in our DFT code, 8 runs (236 atoms): 74 to 137 s each on 16 vCPUs (AMD EPYC, Intel Xeon, Intel Xeon 6975P-C).", "relaxations with a learned potential, and not DFT, 6 runs (236 atoms): 4 to 12 s each on one shared H100.", "HSE06 relaxation in our DFT code, 7 runs (235 to 236 atoms): 268 to 919 s each on 16 vCPUs (AMD EPYC, Intel Xeon).", "HSE06 single point with a search for lower states in our DFT code (235 atoms): 37 s on one H200.", "HSE06 single point with a search for lower states in our DFT code, 6 runs (236 atoms): 588 to 1,348 s each on 32 vCPUs (AMD EPYC, Intel Xeon).", "HISS single point with a search for lower states in our DFT code, 3 runs (236 atoms): 568 to 730 s each on 32 vCPUs (AMD EPYC).", "HISS single point with a search for lower states in our DFT code (235 atoms): 57 s on one H200.", "TASK single point with a search for lower states in our DFT code, 4 runs (235 to 236 atoms): 108 to 260 s each on 16 vCPUs (AMD EPYC, Intel Xeon).", "HSE06 relaxation in our DFT code (470 atoms): 32 s on one H200.", "HSE06 relaxation in our DFT code, 3 runs (471 atoms): 34 to 57 s each on one H100."]}